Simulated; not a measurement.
{"title": "HF breaking the Si–Ge back bond of (*Ge)₂(*GeH)SiH, on Si₀.₅Ge₀.₅(100)-(2×1), with one H on each dimer atom, at site 4", "sort": "cleavage of a back bond", "process": "chemical etching, by neutral molecules or atoms in a vacuum, with no ions, light or solvent", "equation": "(*Ge)₂(*GeH)SiH + HF(g) → (*Ge)(*GeH)SiHF + *GeH", "notation": "A star marks an atom that is bound to the rest of the solid, a dot a dangling bond, and (g) one molecule or atom in the gas.", "surface": "Si₀.₅Ge₀.₅(100)-(2×1), with one H on each dimer atom.", "molecules": ["HF, hydrogen fluoride"], "series": [{"series": "A molecule breaks one of a surface atom's bonds (the proton's relay: none; the surface: Si₀.₅Ge₀.₅(100)-(2×1), with one H on each dimer atom; the site: 4; the bond: to *Ge (a back bond); the atom's end groups: H; the atom's bonds to the solid: 3)", "what_changes": "the etchant", "here": "HF"}, {"series": "A molecule breaks one of a surface atom's bonds (the etchant: HF; the proton's relay: none; the surface: Si₀.₅Ge₀.₅(100)-(2×1), with one H on each dimer atom; the site: 4; the atom's end groups: H; the atom's bonds to the solid: 3; the kind of bond: one to the solid)", "what_changes": "the bond", "here": "to *Ge (a back bond)"}, {"series": "A molecule breaks one of a surface atom's bonds (the etchant: HF; the proton's relay: none; the surface: Si₀.₅Ge₀.₅(100)-(2×1), with one H on each dimer atom; the site: 4; the bond: to *Ge (a back bond); the atom's bonds to the solid: 3)", "what_changes": "the atom's end groups", "here": "H"}, {"series": "A molecule breaks one of a surface atom's bonds (the etchant: HF; the proton's relay: none; the atom's end groups: H; the atom's bonds to the solid: 3; the kind of bond: one to the solid)", "what_changes": "the surface and its site, and where an atom has unlike bonds the one that breaks", "here": "Si₀.₅Ge₀.₅(100)-(2×1), with one H on each dimer atom; site 4; (*Ge)₂(*GeH)SiH; bond to *Ge (a back bond)"}], "method": {"slab": "The slab was cut from the bulk crystal, with 7 atomic layers and an H-capped back. The lowest 2 layers and their H are held. For this record DFT relaxed all but the 32 held atoms of the slab's 80 (Ge₂₈Si₂₈H₂₄), in a periodic cell of 11.07 by 11.07 Å at 90° (1.22 nm²) that is 25 Å high. The cell's sides and the held atoms' places were set beforehand, with our DFT code, another plane-wave PAW code.", "dft": "Plane-wave PAW DFT in VASP 6.6.1, with a cutoff of 500 eV, a 2×2 mesh of k-points shifted from Γ by 0.5 and 0.5 of a step, Gaussian smearing of 0.01 eV and a dipole correction. Each gas is one molecule in a box, at the same cutoff. The PAW datasets are VASP's F_GW_new, Ge_GW, Ge_d, H_GW and Si, whose projectors are applied in real space on slabs. Of an element's two, the one with the d shell as valence is for its atoms in the bonds that the search named, those that leave, those bound to N, O or F before the step, and a gas's. Structures were converged on r²SCAN+rVV10's own forces, to 0.03 eV/Å unless a doubt says otherwise, by our optimiser, in which a learned potential only chooses the next point. A few later relaxations took BFGS steps instead. Each energy is then a single point from a fresh start, with its total moment held at a whole number. Where a closed shell on a slab had orbitals that polarise easily, or a narrow gap, a start with opposed moments was tried too, and a triplet if that won, if the gap was narrow or, in r²SCAN+rVV10, if one atom had filled and empty levels close together. A molecule with a small gap was tried at other total moments. Other methods began from r²SCAN+rVV10's moments, and on a slab kept an open shell's total. The lowest state is given, and that search can miss a lower one. The values in HSE06-D3(BJ), rev-vdW-DF2 and RPBE are such single points on r²SCAN+rVV10's structures, and not those methods' own minima or saddles. RPBE has no dispersion term, so can put a state that dispersion binds, as it does a large adsorbed molecule, far too high. Short launches in RPBE start each run, seed its spins, and print the charges of r²SCAN+rVV10's orbitals, which they then hold still. Their energies and forces, of which VASP can warn, aren't used. HSE06's exact exchange is on VASP's coarser grid (PRECFOCK = Fast), which by an estimate puts about 1% of such cases off by 0.02 to 0.05 eV, or over 10% of a small value.", "search": "Paths were searched with the potential PET-MAD (PET-MAD-S 1.6, learned from r²SCAN without spin), with D3(BJ) added. From 2 choices of reacting atoms it relaxed 104 poses with the bonds half made, tried to climb from 10 of them to saddles, and drove the bonds from 10 other starts, and found 20 paths, repeats included. 3 of the lowest paths were then tried in DFT. The record gives one that runs downhill from the gas if there is one, and otherwise the lowest, preferring those without side reactions. Each saddle has a negative curvature in DFT, and was followed down on both sides. A lower path, or another reaction altogether, may exist. Any barrier between the gas and the path's start wasn't searched for in DFT. Beside those counts, a second search from 29 new starts, with another learned potential, offered DFT one further path. The lowest product was also sought by a second search, from new starts.", "clusters": "A value “on a cluster” is the slab's in HSE06-D3(BJ), plus the named method's less HSE06-D3(BJ)'s on H17FGe4Si5, which is cut from each structure around the reacting atoms, with H on its 12 cut bonds. A gas is its own cluster. Those runs are PySCF's, all-electron and scalar-relativistic (X2C), with density fitting and no counterpoise correction. The functionals are in x2c-TZVPPall with added diffuse functions, and the VV10 and rVV10 terms are evaluated on densities that were converged without them. Whatever the cluster leaves out, such as most of a molecule's binding by dispersion, stays the hybrid's. As a test of the cut, the change from r²SCAN+rVV10 to HSE06-D3(BJ) in the barrier differs by 0.02 eV between cluster and slab, or 1% of that value. In six steps of deposition, ωB97M-V's values on a cluster lay a mean 0.07 eV (6%) from its values on the whole slab in our DFT code, mostly binding more, and 0.19 eV (25%) for one adsorption.", "zero_point_terms": "They are harmonic, from the vibrations of 12 atoms at and around the reacting bonds, with all the others held. DFT's are from central differences of 0.03 Å, which soften the turning of an X–H, so that a free H₂'s or HF's reads up to about 200i cm⁻¹. "}, "known_errors": ["Where 17 saddles from the same search were set against experiments, mostly for small molecules on silicon and metals, r²SCAN+rVV10's energy from the gas was off by 0.38 eV on average (70% of their mean size), and too low in 16. Against seven measured activation energies of eliminations from silanes, halodisilanes and germanes in the gas, r²SCAN+rVV10 with zero-point terms was off by 0.18 eV on average (8%), and missed our mark on the changes between like reactions (0.28 eV off, or about 100% of their mean size). On those molecules ωB97M-V (7%) and CCSD(T) (5%) met our marks. The highest step of one atom's removal didn't predict the measured activation energies of eight whole etches of Si and SiO₂, and missed our mark. Three of those, all by halogens or their atoms, had a stage for which no path to a stable product was found, and the other five were off by 0.8 eV on average (about 80%). These checks, and any counts of repeated searches, are from calculations in our DFT code, another code. The quickest 26 of 28 steps that were searched afresh in both codes had the same sort of outcome, though in one a search found only a part of the path. Their r²SCAN+rVV10 barriers and other energies differed by a mean 0.018 eV (under 2%), and by at most 0.05 eV but for two reaction energies (0.13 and 0.28 eV), whose searches probably found different products. The other 2 weren't compared.", "In a random 44 steps with a whole barrier, a harder search from another seed moved that by a mean 0.04 eV (3%), and lowered no highest saddle by over 0.05 eV, but in two it found only a barrier 0.3 or 0.5 eV (5 or 48%) higher. Of eight with a partial or stray path, it lowered one by 1.05 eV (75% of those barriers' mean). Of 11 with no barrier, it gave a saddle in one. ", "Energies are electronic ones, extrapolated to no smearing, with no zero-point, thermal or entropy terms and no spin–orbit coupling. They hold for this slab and coverage, and the slab's size wasn't varied for this case."], "doubts": ["The alloy is one random arrangement, with each layer half Ge and every dimer Si–Ge, whereas Ge gathers at a real face."], "reacting_bonds": {"mechanism_searched": "The reacting Si atom gains F, and the Ge atom from which it parts gains H.", "site_and_mechanism": "directly", "bonds_to_form": ["Si53–F81", "Ge45–H82"], "bonds_to_break": ["F81–H82", "Si53–Ge45"]}, "outcome": "One saddle was found on the path.", "values": [{"quantity": "barrier", "definition": "The energy of the saddle less that of the path's start.", "eV": {"r²SCAN+rVV10": 1.58, "HSE06-D3(BJ)": 1.7, "rev-vdW-DF2": 1.48, "RPBE": 1.57, "ωB97M-V on a cluster": 1.75}, "agreement": "The slab's 3 methods with dispersion span 0.22 eV, or 14% of r²SCAN+rVV10's value.", "zero_point_term_to_add_eV": {"r²SCAN+rVV10": -0.08}}, {"quantity": "saddle's energy from the gas", "definition": "The energy of the saddle less that of the reactants apart. It's negative where the saddle lies below the gas's level.", "eV": {"r²SCAN+rVV10": 1.34, "HSE06-D3(BJ)": 1.51, "rev-vdW-DF2": 1.27, "RPBE": 1.6, "ωB97M-V on a cluster": 1.56}, "agreement": "The slab's 3 methods with dispersion agree on the sign, and span 0.24 eV, or 18% of r²SCAN+rVV10's value. RPBE, without dispersion, has the same sign as r²SCAN+rVV10.", "zero_point_term_to_add_eV": {"r²SCAN+rVV10": -0.04}}, {"quantity": "reverse barrier", "definition": "The energy of the saddle less that of the path's end.", "eV": {"r²SCAN+rVV10": 1.82, "HSE06-D3(BJ)": 1.82, "rev-vdW-DF2": 1.68, "RPBE": 1.71, "ωB97M-V on a cluster": 2.04}, "agreement": "The slab's 3 methods with dispersion span 0.14 eV, or 8% of r²SCAN+rVV10's value.", "zero_point_term_to_add_eV": {"r²SCAN+rVV10": -0.06}}, {"quantity": "largest rise", "definition": "Each method's own largest rise from one state to a later one, between the reactants and the products, among the states that it calculated. In r²SCAN+rVV10 it's from the path's start to the saddle.", "eV": {"r²SCAN+rVV10": 1.58, "HSE06-D3(BJ)": 1.7, "rev-vdW-DF2": 1.48, "RPBE": 1.6, "ωB97M-V on a cluster": 1.75}, "agreement": "The slab's 3 methods with dispersion span 0.22 eV, or 14% of r²SCAN+rVV10's value.", "zero_point_term_to_add_eV": {"r²SCAN+rVV10": -0.08}}, {"quantity": "adsorption energy", "definition": "The energy of the path's start less that of the reactants apart. It's negative where the gas binds, before it reacts. Only places near the reacting sites were searched.", "eV": {"r²SCAN+rVV10": -0.24, "HSE06-D3(BJ)": -0.19, "rev-vdW-DF2": -0.21, "RPBE": 0.03, "ωB97M-V on a cluster": -0.19}, "agreement": "The slab's 3 methods with dispersion agree on the sign, and span 0.05 eV, or 21% of r²SCAN+rVV10's value.", "zero_point_term_to_add_eV": {"r²SCAN+rVV10": 0.04}}, {"quantity": "reaction energy", "definition": "The energy of the path's end less that of the reactants apart. It's negative where the step releases energy. The product is the minimum in which this path ends, and may not be the lowest.", "eV": {"r²SCAN+rVV10": -0.48, "HSE06-D3(BJ)": -0.31, "rev-vdW-DF2": -0.41, "RPBE": -0.11, "ωB97M-V on a cluster": -0.48}, "agreement": "The slab's 3 methods with dispersion agree on the sign, and span 0.17 eV, or 35% of r²SCAN+rVV10's value. RPBE, without dispersion, has the same sign as r²SCAN+rVV10.", "zero_point_term_to_add_eV": {"r²SCAN+rVV10": 0.02}}, {"quantity": "reaction energy to the lowest product found", "definition": "The same equation's energy, to the lowest product found, which was built from another form of it by exchanging the places of unlike groups on one or two atoms, and relaxed by DFT. No path to that product was calculated. This case's series take this value. Its route or site: directly. In it Ge45 is bonded to H82, Si37, Si40 and Ge52; Si53 is bonded to H77, F81, Ge50 and Ge46; F81 is bonded to Si53; H82 is bonded to Ge45.", "eV": {"r²SCAN+rVV10": -0.62, "HSE06-D3(BJ)": -0.43, "rev-vdW-DF2": -0.53, "RPBE": -0.2}, "agreement": "The slab's 3 methods with dispersion agree on the sign, and span 0.19 eV, or 31% of r²SCAN+rVV10's value. RPBE, without dispersion, has the same sign as r²SCAN+rVV10."}], "rate_constants": {"about": "log₁₀ of rates in s⁻¹ over one saddle at one site, by harmonic transition-state theory. Each takes its method's energies, and r²SCAN+rVV10's quantum vibrations of the atoms that the zero-point terms cover, with those under 50 cm⁻¹ raised to that. The spread is that of the methods with dispersion. It isn't the whole error, since tunnelling, other paths, anharmonic motion and the other atoms' entropy are left out. None is given where a barrier is too low for the theory, or from a molecule that the method binds by under 3kT. They haven't been checked against measurements, and aren't rates of growth or etching.", "tables": [{"of": "From the gas over the saddle. It's for a free site and an ideal gas at 1 Torr, and holds while adsorbed molecules mostly desorb again. None is given where they would mostly fill the site.", "rates": [{"celsius": 25, "log10_per_second": {"r²SCAN+rVV10": -18.4, "HSE06-D3(BJ)": -21.4, "rev-vdW-DF2": -17.3, "RPBE": -22.9, "ωB97M-V on a cluster": -22.2}, "spread_in_decades": 4.9}, {"celsius": 250, "log10_per_second": {"r²SCAN+rVV10": -9.1, "HSE06-D3(BJ)": -10.8, "rev-vdW-DF2": -8.5, "RPBE": -11.7, "ωB97M-V on a cluster": -11.3}, "spread_in_decades": 2.8}, {"celsius": 600, "log10_per_second": {"r²SCAN+rVV10": -4.1, "HSE06-D3(BJ)": -5.1, "rev-vdW-DF2": -3.7, "RPBE": -5.6, "ωB97M-V on a cluster": -5.4}, "spread_in_decades": 1.7}]}, {"of": "From the path's start over the saddle. The molecule can desorb instead, so this doesn't rank gases by how readily they react.", "rates": [{"celsius": 25, "log10_per_second": {"r²SCAN+rVV10": -13.3, "HSE06-D3(BJ)": -15.4, "rev-vdW-DF2": -11.6, "RPBE": null, "ωB97M-V on a cluster": -16.2}, "spread_in_decades": 4.6}, {"celsius": 250, "log10_per_second": {"r²SCAN+rVV10": -2.5, "HSE06-D3(BJ)": -3.8, "rev-vdW-DF2": -1.6, "RPBE": null, "ωB97M-V on a cluster": -4.2}, "spread_in_decades": 2.6}]}, {"of": "Backwards from the path's end over the saddle.", "rates": [{"celsius": 25, "log10_per_second": {"r²SCAN+rVV10": -17.1, "HSE06-D3(BJ)": -17.1, "rev-vdW-DF2": -14.7, "RPBE": -15.2, "ωB97M-V on a cluster": -20.8}, "spread_in_decades": 6.1}, {"celsius": 250, "log10_per_second": {"r²SCAN+rVV10": -4.2, "HSE06-D3(BJ)": -4.2, "rev-vdW-DF2": -2.8, "RPBE": -3.1, "ωB97M-V on a cluster": -6.3}, "spread_in_decades": 3.5}, {"celsius": 600, "log10_per_second": {"r²SCAN+rVV10": 2.7, "HSE06-D3(BJ)": 2.7, "rev-vdW-DF2": 3.5, "RPBE": 3.4, "ωB97M-V on a cluster": 1.5}, "spread_in_decades": 2.0}]}]}, "states": {"about": "All of these are r²SCAN+rVV10's, unless a key names another method. An atom's number is its place in the cell, and a bonded neighbour is any atom within about 1.3 times the sum of the covalent radii, which at a saddle can be a mere contact. Energies count from the surface before the step, with any arriving gas far away. An imaginary wavenumber is from DFT's curvature along a direction that the optimiser's model gave, so its size is roughly a lower limit. Stiff vibrations are the harmonic ones above 1300 cm⁻¹, of the atoms around the reacting bonds alone. A slab's gap and edges are those of the whole thin slab at its k-points, surface states and underside included, so they aren't the material's own. Those points omit Γ, so they can overstate even the slab's gap, and serve only to compare states. Where a molecule has no bound empty level, its LUMO is a state of its box. The dipole is the whole cell's, and is positive where its positive end is on top. Bader's charges are left out where their basins were doubtful, and on a slab with covalent bonds between like atoms, where their signs can mislead. Hirshfeld's are on another scale, and are usually several times smaller. ", "in_order": [{"state": "the surface before the step", "is": "a minimum", "lengths_Å": {"Si53–Ge45": 2.39}, "stiff_vibrations_per_cm": [2078, 2085, 2160], "bonded_neighbours_Å": {"Ge45": "Si53 2.39, Si37 2.40, Si40 2.44, Ge52 2.45", "Si53": "H77 1.49, Ge46 2.38, Ge45 2.39, Ge50 2.45"}, "hirshfeld_charges_e": {"Ge45": -0.01, "Si53": 0.08}, "gap_eV": {"r²SCAN+rVV10": 1.68, "HSE06-D3(BJ)": 2.07}, "band_edges_from_the_vacuum_eV": {"r²SCAN+rVV10": {"highest_filled": -5.06, "lowest_empty": -3.38}, "HSE06-D3(BJ)": {"highest_filled": -5.27, "lowest_empty": -3.2}}, "dipole_e_Å": 0.01}, {"state": "the arriving gas", "is": "a molecule of HF", "lengths_Å": {"F81–H82": 0.92}, "stiff_vibrations_per_cm": [4055], "bonded_neighbours_Å": {"F81": "H82 0.92", "H82": "F81 0.92"}, "hirshfeld_charges_e": {"F81": -0.22, "H82": 0.22}, "homo_lumo_gap_eV": {"r²SCAN+rVV10": 9.72, "HSE06-D3(BJ)": 10.73}}, {"state": "the path's start", "is": "a minimum", "energy_eV": -0.24, "lengths_Å": {"Si53–F81": 3.66, "Ge45–H82": 3.11, "F81–H82": 0.93, "Si53–Ge45": 2.39}, "stiff_vibrations_per_cm": [1968, 2086, 2168, 3777], "bonded_neighbours_Å": {"Ge45": "Si53 2.39, Si37 2.40, Si40 2.44, Ge52 2.45", "Si53": "H77 1.49, Ge46 2.38, Ge45 2.39, Ge50 2.45", "F81": "H82 0.93", "H82": "F81 0.93"}, "hirshfeld_charges_e": {"Ge45": -0.01, "Si53": 0.08, "F81": -0.18, "H82": 0.15}, "gap_eV": {"r²SCAN+rVV10": 1.68, "HSE06-D3(BJ)": 2.07}, "dipole_e_Å": -0.02}, {"state": "the saddle", "is": "a saddle", "energy_eV": 1.34, "lengths_Å": {"Si53–F81": 1.95, "Ge45–H82": 1.9, "F81–H82": 1.08, "Si53–Ge45": 2.86}, "angles_deg": {"H82–F81–Si53": 82, "Ge45–Si53–F81": 72, "F81–H82–Ge45": 158, "Si53–Ge45–H82": 47}, "imaginary_wavenumber_per_cm": 515, "stiff_vibrations_per_cm": [1630, 2072, 2080, 2103], "bonded_neighbours_Å": {"Ge45": "H82 1.90, Si37 2.40, Si40 2.45, Si53 2.86, Ge52 2.46", "Si53": "H77 1.50, F81 1.95, Ge46 2.38, Ge50 2.45, Ge45 2.86", "F81": "H82 1.08, Si53 1.95", "H82": "F81 1.08, Ge45 1.90"}, "hirshfeld_charges_e": {"Ge45": -0.04, "Si53": 0.17, "F81": -0.1, "H82": 0.07}, "gap_eV": {"r²SCAN+rVV10": 1.6, "HSE06-D3(BJ)": 1.98}, "dipole_e_Å": -0.06}, {"state": "the path's end", "is": "a minimum", "energy_eV": -0.48, "lengths_Å": {"Si53–F81": 1.61, "Ge45–H82": 1.54, "F81–H82": 2.3, "Si53–Ge45": 3.66}, "stiff_vibrations_per_cm": [2067, 2072, 2100, 2142], "bonded_neighbours_Å": {"Ge45": "H82 1.54, Si37 2.38, Si40 2.40, Ge52 2.44", "Si53": "H77 1.49, F81 1.61, Ge50 2.42, Ge46 2.44", "F81": "Si53 1.61", "H82": "Ge45 1.54"}, "hirshfeld_charges_e": {"Ge45": 0.04, "Si53": 0.26, "F81": -0.19, "H82": -0.08}, "gap_eV": {"r²SCAN+rVV10": 1.75, "HSE06-D3(BJ)": 2.15}, "dipole_e_Å": -0.1}]}, "structures": {"about": "Positions in Å of the reacting groups and the atoms that hold them, with the vacuum along +z. The minima and saddles are r²SCAN+rVV10's. The slab is periodic in its plane, so two bonded atoms may be printed a cell apart.", "the path's start": "Si37 8.28 5.55 12.36; Si40 11.11 2.76 12.59; Ge45 9.64 4.25 13.84; Ge46 12.35 6.98 13.95; Ge50 8.79 7.78 15.13; Ge52 7.77 3.33 15.13; Si53 10.52 6.05 15.15; H77 10.84 5.64 16.54; F81 10.93 2.69 16.53; H82 10.01 2.84 16.59", "the saddle": "Si37 8.31 5.57 12.41; Si40 11.08 2.76 12.57; Ge45 9.67 4.26 13.90; Ge46 12.37 7.02 13.92; Ge50 8.72 7.84 15.16; Ge52 7.76 3.31 15.13; Si53 10.68 6.42 15.48; H77 11.14 7.03 16.77; F81 11.01 4.77 16.45; H82 10.58 4.33 15.56", "the path's end": "Si37 8.30 5.56 12.36; Si40 11.11 2.69 12.50; Ge45 9.61 4.11 13.72; Ge46 12.32 7.03 14.08; Ge50 8.68 7.97 15.21; Ge52 7.81 3.33 15.17; Si53 10.70 6.84 15.90; H77 11.26 7.77 16.94; F81 10.50 5.48 16.73; H82 10.58 5.03 14.48"}, "run_times": ["search for the step's paths with the learned potential PET-MAD and D3(BJ) (82 atoms): 1,113 s on 16 vCPUs (AMD EPYC).", "starts for a second search with the learned potential PET-MAD and D3(BJ) (82 atoms): 245 s on 8 vCPUs (AMD EPYC).", "searches for saddles and their ends with a learned potential, and not DFT (82 atoms): 23 s on one shared H100.", "single points on a second search's paths with the learned potential PET-MAD and D3(BJ) (82 atoms): 25 s on 4 vCPUs (AMD EPYC).", "search for the lowest product with the learned potential PET-MAD and D3(BJ) (82 atoms): 168 s on 16 vCPUs (AMD EPYC).", "first guesses at the step's saddles with the learned potential PET-MAD and D3(BJ) (82 atoms): 203 s on 16 vCPUs (AMD EPYC).", "relaxations with a learned potential, and not DFT (82 atoms): 39 s on one shared H100.", "checks of the proposed structures with the learned potential PET-MAD and D3(BJ) (82 atoms): 16 s on 8 vCPUs (AMD EPYC).", "single points of a molecule or a capped cluster in HSE06-D3(BJ), ωB97M-V, r²SCAN+rVV10, in a triple-zeta basis, in PySCF, 4 runs (25 to 27 atoms): 294 to 516 s each on 16 vCPUs (AMD EPYC, Intel Xeon).", "single points of a molecule or a capped cluster in HSE06-D3(BJ), ωB97M-V, r²SCAN+rVV10, in a triple-zeta basis, in PySCF (2 atoms): 10 s on 8 vCPUs (AMD EPYC)."]}